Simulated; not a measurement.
{"formula": "Zr2Zn2Al", "space_group": "P4/mbm", "property": "Bader charges", "method": {"name": "r²SCAN, with Bader's analysis of the density", "program": "our DFT code", "known_error": "In our tests on over 100 crystals, our DFT code's and VASP's mean charges of an element differed by 0.01 e in the median, and by about 0.3 e at most, in perchlorates, where our DFT code's match a calculation with all the electrons."}, "notes": ["A Bader charge is not an oxidation state: in a salt it's usually smaller, and in an alloy it also counts how the atoms share the space.", "Our own script averages the atoms' charges, and gives any maximum of the density on a bond between two like atoms of a non-metal or metalloid to those atoms.", "Electrons between the atoms, as in an electride, count as an atom's unless the density has a maximum there."], "caution": "The crystal's structure or ground state is in some doubt; see the notes after the results.", "values": {"mean_charges_e": {"Zr": 1.32, "Zn": -1.51, "Al": 0.37}, "mean_basin_volumes_Å3": {"Zr": 16.4, "Zn": 20.7, "Al": 16.3}}, "structure": {"cell": {"a": 6.609, "c": 4.143}, "sites": [["Zr", "4g", 0.1696, 0.6696, 0], ["Zn", "4h", 0.3691, 0.8691, 0.5], ["Al", "2b", 0, 0, 0.5]], "relaxed_in": "r²SCAN", "starting_structure": "a calculated one from the Alexandria database"}, "ground_state": {"method": "r²SCAN", "program": "our DFT code", "energy_above_hull_meV_per_atom": 41, "magnetic_order": "none"}, "notes_on_the_results": {"notes": ["The remaining notes are on the crystal's structure and ground state.", "Another structure of this formula, one from Alexandria in space group Cmmm, lies 21 meV per atom below the crystal."]}, "run_times": {"this_property": ["Our DFT code, r²SCAN single point with Bader charges (10 atoms, 504 k-points): 51 s on 4 vCPUs (Intel Xeon)."]}}